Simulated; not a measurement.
{"formula": "K2VS3", "space_group": "P-1", "property": "spin–orbit splittings at the band edges", "method": {"name": "r²SCAN with spin–orbit coupling", "program": "dft", "known_error": "In our tests on 11 semiconductors with no atom heavier than tellurium, r²SCAN's split-off energies were typically 5% under the measured ones (in Carrier and Wei, arXiv:cond-mat/0403409), while its gaps are usually too narrow, and its spin splittings have had only one test against measurement (Sakano et al., arXiv:1205.3005)."}, "notes": ["The bands, and so the gap, were made self-consistent with spin–orbit coupling, with no atom moved.", "The crystal has an inversion, which with time reversal keeps every level twofold, so no band's spins are split.", "Coordinates of k are in the reciprocal axes of the conventional cell."], "caution": "The crystal's structure or ground state is in some doubt; see the notes after the results.", "structure": {"cell": {"a": 6.672, "b": 7.056, "c": 8.107, "alpha": 73.81, "beta": 68.84, "gamma": 66.21}, "sites": [["K", "2i", 0.086, 0.1911, 0.1426], ["K", "2i", 0.343, 0.5605, 0.3091], ["V", "2i", 0.3761, 0.0517, 0.6695], ["S", "2i", 0.1612, 0.3645, 0.7224], ["S", "2i", 0.275, 0.9438, 0.4875], ["S", "2i", 0.3893, 0.8243, 0.9077]], "relaxed_in": "r²SCAN+rVV10", "starting_structure": "a guess, made by putting other elements into another crystal's structure, and relaxing or resizing it with learned potentials"}, "values": {"r²SCAN_gap_without_the_coupling_eV": 0.91, "r²SCAN_gap_with_the_coupling_eV": 0.91, "valence_top_at": "near k = (0.5, 0.42, 0.58)", "conduction_bottom_at": "Γ", "valence_spin_splitting_meV": 0, "valence_spin_splitting_coefficient_α_eV_Å": 0, "conduction_spin_splitting_meV": 0, "conduction_spin_splitting_coefficient_α_eV_Å": 0}, "ground_state": {"method": "r²SCAN+rVV10", "program": "dft", "energy_above_hull_meV_per_atom": 2, "magnetic_order": "none"}, "notes_on_the_results": {"notes": ["Without the coupling, neither edge is a threefold level that lies clear of the other bands, so no split-off energy is given.", "The remaining notes are on the crystal's structure and ground state.", "At its size, the gap in r²SCAN+rVV10 is typically 20 to 40% too narrow, by our tests, and can be under half the real one."]}, "run_times": {"this_property": ["r²SCAN single point (12 atoms, 36 k-points): 10 s on 4 vCPUs (Intel Xeon).", "r²SCAN single point (12 atoms, 120 k-points): 12 s on 16 vCPUs (Intel Xeon).", "r²SCAN single point with band energies, 2 runs (12 atoms, 80 k-points): 5 s (bands at 45 k-points) and 16 s (bands at 202 k-points) on 16 vCPUs.", "r²SCAN+SOC single point with band energies (12 atoms, 48 k-points, with a search for the band edges over many further k-points): 8 s on 16 vCPUs (AMD EPYC).", "Together these used 12 vCPU-minutes."]}}